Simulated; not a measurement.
{"formula": "Ba2Cu2Cd2S5", "space_group": "C2/m", "property": "electronic permittivity and Born charges", "method": {"name": "HSE06 perturbation theory, with the ions held, on the structure from r²SCAN", "program": "dft", "known_error": "In our tests of HSE06 on 19 crystals without moments, the electronic permittivity was typically 2% from the measured one, and at worst 35% too low."}, "notes": ["The indices and the reflectance, at normal incidence, hold well below the gap and above the vibrations, and the polarisability is by Clausius and Mossotti's relation. A single permittivity is a mean over directions, and the single index and the reflectance follow from the mean electronic permittivity. The principal indices are listed lowest first, and the birefringence is their spread.", "Tensors have x along a and y in the plane of a and b, and a Born tensor is that of the atom at its site's listed position, with a row for each direction of the field. An element's sites are numbered in the structure's order.", "The structure's stability wasn't tested in HSE06.", "The remaining notes are on the crystal's structure and ground state.", "r²SCAN puts Cu's and Ag's filled d levels too high, so such a compound's gap is typically 0.6 to 1.1 eV too narrow, and can close."], "caution": "Some of these results are doubtful; see the notes after them.", "structure": {"cell": {"a": 14.717, "b": 4.102, "c": 9.204, "beta": 113.58}, "sites": [["Ba", "4i", 0.3298, 0, 0.8038], ["Cu", "4i", 0.3759, 0, 0.4533], ["Cd", "4i", 0.0503, 0, 0.7572], ["S", "2a", 0, 0, 0], ["S", "4i", 0.1285, 0, 0.4409], ["S", "4i", 0.3369, 0, 0.1852]], "relaxed_in": "r²SCAN", "starting_structure": "a calculated one from the Open Quantum Materials Database"}, "values": {"electronic_permittivity": 5.72, "refractive_index": 2.39, "principal_refractive_indices": [2.316, 2.411, 2.449], "birefringence": 0.133, "reflectance_below_the_gap": 0.168, "electronic_polarisability_Å3_per_formula_unit": 37.2, "electronic_permittivity_tensor": [[5.45, 0, -0.18], [0, 6.0, 0], [-0.18, 0, 5.73]], "born_charges_e": [{"site": "Ba", "mean": 2.85, "tensor": [[2.98, 0, 0.12], [0, 2.67, 0], [0.22, 0, 2.89]]}, {"site": "Cu", "mean": 0.65, "tensor": [[0.22, 0, -0.2], [0, 1.02, 0], [-0.21, 0, 0.71]]}, {"site": "Cd", "mean": 2.25, "tensor": [[2.25, 0, -0.14], [0, 2.2, 0], [-0.28, 0, 2.29]]}, {"site": "S1", "mean": -2.58, "tensor": [[-2.51, 0, 0.18], [0, -2.07, 0], [0.38, 0, -3.16]]}, {"site": "S2", "mean": -2.11, "tensor": [[-1.88, 0, 0.06], [0, -2.1, 0], [-0.15, 0, -2.33]]}, {"site": "S3", "mean": -2.35, "tensor": [[-2.31, 0, 0.06], [0, -2.75, 0], [0.23, 0, -1.97]]}]}, "ground_state": {"method": "r²SCAN", "program": "dft", "energy_above_hull_meV_per_atom": 9, "magnetic_order": "none"}, "notes_on_the_results": {"notes": ["Those differ slightly, which adds to the error of any difference between the runs, and can by itself fail a check.", "The field's k-mesh was a little too coarse. So HSE06's response is corrected by two thirds of the change that r²SCAN shows from that mesh to a converged one, since HSE06's electronic permittivity changed by about that share in our tests. Uncorrected, the mean electronic permittivity is 5.63.", "Where the gap without exact exchange is narrow or closed, as it is here, HSE06's electronic permittivity can be far off."]}, "run_times": {"this_property": ["HSE06 single point (11 atoms, 36 k-points): 16 s on 16 vCPUs (AMD EPYC).", "HSE06 DFPT permittivity and Born charges with their ground state (11 atoms, 36 k-points): 12 min on 32 vCPUs (AMD EPYC).", "r²SCAN DFPT permittivity and Born charges with their ground state (11 atoms, 36 k-points): 1.7 min on 16 vCPUs (AMD EPYC).", "r²SCAN DFPT permittivity and Born charges with their ground state (11 atoms, 108 k-points, further k-points of its own for the field's response): 46 s on 16 vCPUs (AMD EPYC).", "Together these used 7.0 vCPU-hours."]}}